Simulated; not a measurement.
{"material": "amorphous SiO₂/largely crystalline HfO₂ with an oxide layer of 50% Ba and 50% V", "family": "dipole layers between amorphous silica and largely crystalline hafnia", "design": {"dopant": "Ba", "codopant": "V", "share": 50}, "added_cations_1e14_per_cm2": {"Ba": 3.63, "V": 3.63}, "method": "Learned potentials made this structure. NEP89 quenched the two films, and PET-MAD relaxed them, and then, with every mass set to 25 u, melted the middle of the stack at 5000 K, held it at 3200 K for 4.5 ps, cooled it to 1400 K in 9 ps and then to 100 K, and relaxed it. r²SCAN at 500 eV (PAW, Γ point, dipole correction) then relaxed it for up to 12 steps, towards 0.12 eV/Å. Atoms tagged 0 stayed where the potentials put them, and those tagged 2 moved as one body. The undoped stacks' and crystalline oxides' values were calculated beforehand in the DFT code, with the same PAW files. A threshold shift is the vacuum step of a blank, which is the same stack with a layer of HfO₂, less this stack's.", "check_against_measurements": "This method missed its check: for six elements, differences between mean shifts were 0.32 V off, where 0.25 was allowed and predicting no change gives 0.44. That supports a large change's direction, and not its size. The other quantities are unchecked. No measured shift was compared for Ba. No measured shift was compared for V.", "limits": "There is no silicon channel, gate metal or fixed charge, and the layer was put at the interface by hand. The potentials have no explicit long-range electrostatics. PET-MAD's energies favour large dipoles more than r²SCAN's do, so it probably exaggerates differences between layers. The slab's free faces can set its gap. The melt's height is fixed by an assumed volume for each oxide, which the added thickness mostly repeats.", "note": "This is one small glass. Its step scatters from glass to glass by 0.6 to 1.2 V, depending on the layer, so only the mean of many is a prediction. A state's shares are as the DFT code divides it among the atoms, and another division would give other shares.", "zero_of_the_shifts": "The blank only adds HfO₂ to HfO₂, which should shift nothing, yet its vacuum step lies 0.26 ± 0.05 V from that of the stack with no layer, for an unknown cause. So the zero of these shifts is unsure by about that much, and those from the blank were mostly more negative than the measured ones.", "threshold_shift_of_all_cells_V": {"mean": -0.621, "standard_error": 0.083, "cells": 127, "mean_from_the_stack_with_no_layer": -0.362}, "r2SCAN": {"vacuum_step_hafnia_less_silica_eV": 0.117, "slab_gap_eV": 2.937, "highest_filled_state_shares": {"O": 0.95, "Si": 0.0, "Hf": 0.05, "V": 0.0, "Ba": 0.0}, "lowest_empty_state_shares": {"O": 0.3, "Si": 0.0, "Hf": 0.05, "V": 0.65, "Ba": 0.0}, "threshold_shift_V": -1.133, "largest_force_left_eV_per_angstrom": 0.105, "dopants": {"Ba": {"effective_coordination_number": 6.17, "oxygen_bond_angstrom": 2.766, "share_of_its_oxygens_on_Si": 0.43, "share_of_its_oxygens_on_Hf": 0.3}, "V": {"effective_coordination_number": 3.93, "oxygen_bond_angstrom": 1.707, "share_of_its_oxygens_on_Si": 0.0, "share_of_its_oxygens_on_Hf": 0.62}}, "Si_O_Si_bridges": 47, "oxygens_on_one_Si": 2, "O_O_bonds": 0}, "structure_from_the_learned_potentials": {"cell_angstrom": [10.5, 10.5, 30.0], "elements": "O Si O O O Si Si Si Si O O Si O O O O Si O O O O O O Si O Si O O O O O Si O O O O Si O O Si O O Si O Si Si O O O Si Si Si Si O Si Si O Si O O O Si Si O O O O O O O O O O Hf O O O Hf Hf Hf O O O Hf O O O O Hf Hf Hf Hf O Hf Hf O O O O O Hf Hf O O O Hf Hf Hf O O O O O O O Hf O O O O O O O Hf O O Hf Hf Hf O O Hf O O O O Hf O O O O O O Hf O O O V Ba Ba O O V V Ba O O O Ba O O O O V O O", "tags": "1001110111111100000110001101011101111010101110000101000111010000011100012222111221212111111121221122212122212222111211122112121221112211221122121111111111111111111111", "positions_angstrom": [[4.922, 10.229, 12.034], [4.524, 10.298, 5.913], [1.972, 4.996, 6.459], [3.443, 0.177, 9.873], [1.755, 5.027, 10.679], [3.578, 3.07, 12.585], [3.104, 3.962, 7.03], [9.514, 6.446, 12.16], [5.719, 9.039, 11.3], [0.745, 8.438, 10.64], [8.102, 5.966, 12.81], [0.388, 8.988, 12.184], [2.996, 1.61, 12.018], [7.627, 2.795, 10.173], [4.598, 0.019, 7.551], [3.506, 0.895, 5.25], [0.924, 6.164, 6.925], [7.426, 4.479, 6.306], [9.435, 8.549, 8.623], [0.179, 5.448, 12.695], [7.339, 9.105, 11.567], [1.912, 10.171, 6.855], [0.801, 6.593, 8.494], [9.848, 1.529, 6.258], [9.853, 7.863, 12.855], [6.857, 5.096, 12.226], [3.828, 8.836, 5.689], [7.621, 1.08, 12.164], [4.62, 3.964, 6.362], [2.147, 3.794, 13.072], [4.077, 6.238, 10.419], [10.409, 7.541, 9.523], [3.237, 8.404, 8.208], [5.395, 1.843, 10.852], [4.647, 2.839, 13.68], [2.838, 6.31, 12.734], [4.138, 0.843, 11.184], [7.57, 10.186, 7.507], [7.027, 3.509, 12.542], [2.565, 8.672, 6.733], [9.826, 10.235, 12.04], [9.697, 3.078, 6.664], [6.823, 2.284, 11.464], [5.122, 7.828, 12.138], [4.318, 6.463, 12.017], [2.15, 1.126, 6.133], [9.974, 0.565, 7.571], [9.91, 5.659, 6.541], [6.497, 2.114, 6.894], [3.271, 4.868, 10.064], [7.138, 0.727, 6.323], [8.371, 10.38, 11.388], [8.919, 4.444, 7.012], [8.658, 4.427, 8.631], [4.135, 9.626, 8.836], [7.346, 4.224, 9.496], [5.389, 9.013, 9.707], [1.708, 5.162, 12.306], [6.092, 4.233, 8.509], [1.527, 9.371, 13.196], [2.488, 2.455, 7.029], [8.942, 10.105, 8.389], [6.124, 3.7, 6.965], [1.508, 7.546, 6.251], [8.492, 1.073, 5.478], [6.989, 5.311, 10.626], [8.584, 0.208, 9.836], [9.517, 6.589, 10.535], [3.309, 4.565, 8.495], [6.03, 0.002, 5.377], [0.724, 1.404, 5.4], [3.92, 3.843, 11.149], [3.569, 2.604, 22.932], [5.319, 3.721, 23.213], [0.072, 5.131, 22.731], [5.312, 5.092, 24.682], [2.061, 3.871, 20.983], [7.197, 10.383, 20.667], [7.029, 5.217, 20.541], [7.072, 1.138, 24.323], [7.07, 10.381, 22.741], [7.044, 9.14, 19.051], [1.818, 10.341, 24.695], [5.286, 2.818, 18.969], [7.066, 7.855, 22.924], [5.301, 9.498, 21.005], [1.758, 9.191, 21.116], [9.061, 0.728, 14.973], [2.588, 4.962, 17.197], [3.402, 10.409, 20.678], [1.702, 7.871, 19.419], [1.927, 2.622, 19.472], [3.557, 5.132, 22.731], [8.608, 2.662, 19.351], [8.822, 3.719, 23.216], [8.816, 5.094, 24.683], [1.793, 1.133, 20.927], [5.282, 3.915, 21.027], [8.824, 10.342, 24.693], [5.319, 10.342, 24.696], [5.316, 8.972, 23.223], [3.601, 5.279, 20.682], [3.566, 10.38, 22.739], [3.433, 9.011, 19.213], [0.071, 2.604, 22.934], [3.562, 6.383, 24.317], [1.82, 3.722, 23.22], [0.029, 0.173, 20.635], [0.071, 10.382, 22.735], [0.065, 7.856, 22.927], [5.323, 2.284, 24.742], [1.812, 7.535, 24.746], [8.5, 1.676, 17.489], [5.195, 6.549, 20.261], [6.644, 1.538, 19.662], [3.57, 1.135, 24.323], [1.774, 3.224, 17.549], [0.05, 1.908, 19.359], [6.907, 4.026, 18.859], [1.822, 2.284, 24.75], [5.317, 7.532, 24.745], [6.078, 0.258, 15.171], [3.357, 0.263, 15.563], [7.064, 6.385, 24.312], [5.178, 1.988, 17.112], [7.062, 5.13, 22.727], [5.288, 8.143, 18.951], [8.817, 8.972, 23.219], [0.071, 1.133, 24.323], [4.995, 7.532, 15.006], [2.188, 6.599, 20.741], [8.882, 8.174, 18.812], [7.073, 2.605, 22.929], [8.812, 7.534, 24.744], [7.961, 6.727, 19.806], [4.009, 5.047, 15.851], [1.815, 8.972, 23.22], [3.565, 7.855, 22.933], [3.746, 1.54, 19.491], [3.715, 4.287, 18.856], [1.816, 5.092, 24.693], [8.82, 2.285, 24.75], [8.855, 9.161, 20.985], [0.065, 6.386, 24.316], [8.771, 1.179, 20.831], [9.497, 4.242, 18.134], [8.714, 6.77, 17.063], [9.386, 0.446, 16.609], [2.524, 8.338, 15.458], [6.918, 2.756, 15.233], [8.791, 9.346, 17.014], [0.551, 0.441, 16.679], [5.379, 6.17, 15.92], [9.956, 5.723, 17.525], [1.286, 1.351, 14.416], [8.546, 3.924, 20.979], [0.768, 5.615, 16.38], [5.392, 5.485, 12.739], [7.52, 8.56, 14.9], [6.758, 5.476, 15.331], [2.648, 6.866, 17.899], [5.024, 9.484, 17.275], [5.674, 6.792, 17.516], [4.87, 0.377, 16.328], [0.031, 6.726, 18.843], [0.133, 9.291, 19.107]]}, "structure_after_r2SCAN": {"cell_angstrom": [10.5, 10.5, 30.0], "elements": "O Si O O O Si Si Si Si O O Si O O O O Si O O O O O O Si O Si O O O O O Si O O O O Si O O Si O O Si O Si Si O O O Si Si Si Si O Si Si O Si O O O Si Si O O O O O O O O O O Hf O O O Hf Hf Hf O O O Hf O O O O Hf Hf Hf Hf O Hf Hf O O O O O Hf Hf O O O Hf Hf Hf O O O O O O O Hf O O O O O O O Hf O O Hf Hf Hf O O Hf O O O O Hf O O O O O O Hf O O O V Ba Ba O O V V Ba O O O Ba O O O O V O O", "tags": "1001110111111100000110001101011101111010101110000101000111010000011100012222111221212111111121221122212122212222111211122112121221112211221122121111111111111111111111", "positions_angstrom": [[4.834, 10.138, 12.029], [4.524, 10.298, 5.913], [1.972, 4.996, 6.459], [3.4, 0.147, 9.85], [1.72, 4.983, 10.654], [3.512, 2.983, 12.54], [3.104, 3.962, 7.03], [9.473, 6.397, 12.133], [5.699, 8.996, 11.295], [0.73, 8.385, 10.641], [8.061, 5.91, 12.806], [0.349, 8.94, 12.177], [2.911, 1.538, 11.972], [7.582, 2.744, 10.136], [4.598, 0.019, 7.551], [3.506, 0.895, 5.25], [0.924, 6.164, 6.925], [7.426, 4.479, 6.306], [9.435, 8.549, 8.623], [0.136, 5.394, 12.664], [7.316, 9.077, 11.544], [1.912, 10.171, 6.855], [0.801, 6.593, 8.494], [9.848, 1.529, 6.258], [9.798, 7.815, 12.821], [6.818, 5.013, 12.235], [3.828, 8.836, 5.689], [7.597, 1.045, 12.148], [4.62, 3.964, 6.362], [2.114, 3.741, 13.036], [4.04, 6.201, 10.432], [10.388, 7.519, 9.523], [3.237, 8.404, 8.208], [5.366, 1.737, 10.82], [4.625, 2.68, 13.573], [2.784, 6.267, 12.711], [4.082, 0.777, 11.184], [7.57, 10.186, 7.507], [7.001, 3.431, 12.519], [2.565, 8.672, 6.733], [9.819, 10.198, 12.0], [9.697, 3.078, 6.664], [6.779, 2.225, 11.429], [5.178, 7.743, 12.131], [4.284, 6.425, 12.031], [2.15, 1.126, 6.133], [9.974, 0.565, 7.571], [9.91, 5.659, 6.541], [6.497, 2.114, 6.894], [3.244, 4.831, 10.066], [7.138, 0.727, 6.323], [8.354, 10.344, 11.385], [8.919, 4.444, 7.012], [8.658, 4.427, 8.631], [4.135, 9.626, 8.836], [7.346, 4.194, 9.496], [5.378, 8.995, 9.698], [1.667, 5.108, 12.28], [6.092, 4.233, 8.509], [1.491, 9.292, 13.182], [2.488, 2.455, 7.029], [8.942, 10.105, 8.389], [6.124, 3.7, 6.965], [1.508, 7.546, 6.251], [8.492, 1.073, 5.478], [6.992, 5.257, 10.64], [8.562, 0.195, 9.831], [9.477, 6.554, 10.507], [3.309, 4.565, 8.495], [6.03, 0.002, 5.377], [0.724, 1.404, 5.4], [3.873, 3.755, 11.102], [3.189, 1.983, 22.687], [4.939, 3.1, 22.968], [-0.308, 4.51, 22.486], [4.932, 4.47, 24.437], [1.701, 3.258, 20.699], [6.827, 9.789, 20.427], [6.662, 4.634, 20.323], [6.692, 0.517, 24.078], [6.69, 9.76, 22.496], [6.686, 8.536, 18.809], [1.438, 9.72, 24.45], [4.935, 2.266, 18.792], [6.686, 7.234, 22.679], [4.929, 8.887, 20.74], [1.401, 8.607, 20.874], [8.882, 0.191, 14.817], [2.233, 4.422, 16.952], [3.035, 9.82, 20.431], [1.328, 7.282, 19.198], [1.583, 2.017, 19.18], [3.177, 4.51, 22.486], [8.249, 2.072, 19.147], [8.443, 3.098, 22.971], [8.436, 4.473, 24.438], [1.446, 0.552, 20.655], [4.9, 3.303, 20.774], [8.444, 9.721, 24.448], [4.94, 9.721, 24.451], [4.937, 8.351, 22.978], [3.216, 4.683, 20.45], [3.186, 9.759, 22.494], [3.053, 8.432, 18.948], [-0.308, 1.983, 22.689], [3.183, 5.762, 24.072], [1.44, 3.101, 22.975], [-0.322, -0.404, 20.411], [-0.309, 9.761, 22.49], [-0.315, 7.235, 22.682], [4.943, 1.663, 24.497], [1.432, 6.914, 24.501], [8.238, 1.078, 17.279], [4.832, 5.949, 20.022], [6.285, 0.951, 19.43], [3.191, 0.514, 24.078], [1.472, 2.607, 17.194], [-0.303, 1.34, 19.138], [6.565, 3.452, 18.641], [1.442, 1.663, 24.505], [4.937, 6.911, 24.5], [5.912, -0.214, 15.008], [3.209, -0.077, 15.358], [6.684, 5.764, 24.067], [4.977, 1.515, 16.902], [6.682, 4.509, 22.482], [4.915, 7.576, 18.753], [8.437, 8.351, 22.974], [-0.309, 0.512, 24.078], [4.695, 7.04, 14.818], [1.828, 6.015, 20.512], [8.526, 7.59, 18.632], [6.693, 1.984, 22.684], [8.433, 6.913, 24.498], [7.621, 6.125, 19.61], [3.632, 4.56, 15.602], [1.435, 8.351, 22.975], [3.185, 7.234, 22.688], [3.404, 0.939, 19.218], [3.321, 3.711, 18.605], [1.436, 4.471, 24.448], [8.441, 1.664, 24.504], [8.482, 8.561, 20.733], [-0.315, 5.765, 24.071], [8.408, 0.571, 20.597], [9.126, 3.645, 17.883], [8.34, 6.212, 16.853], [9.175, -0.142, 16.437], [2.3, 8.044, 15.409], [6.824, 2.287, 15.124], [8.512, 8.788, 16.829], [0.354, -0.202, 16.535], [5.035, 5.646, 15.695], [9.574, 5.146, 17.306], [1.182, 1.209, 14.553], [8.179, 3.326, 20.755], [0.375, 5.014, 16.162], [5.33, 5.378, 12.679], [7.232, 8.023, 14.768], [6.45, 4.983, 15.142], [2.258, 6.318, 17.648], [4.713, 8.974, 17.059], [5.277, 6.229, 17.303], [4.695, -0.086, 16.15], [-0.33, 6.12, 18.634], [-0.223, 8.703, 18.895]]}, "run_times": ["melt and quench of 2 cells with the learned potential PET-MAD, 64 runs (166 atoms): 2,913 to 5,235 s each on 4 vCPUs (AMD EPYC, Intel Xeon).", "r²SCAN relaxation, 128 runs (166 atoms): 122 to 1,188 s each on 16 vCPUs (AMD EPYC, Intel Xeon).", "HSE06 single point, 4 runs (166 atoms): 581 to 1,053 s each on 16 vCPUs (AMD EPYC)."]}